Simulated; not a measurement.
{"formula": "Ti2In", "space_group": "I4/mmm", "property": "relaxed structure and formation energy", "method": {"name": "r²SCAN", "program": "dft", "known_error": "On alloys and other crystals with few anions or none in our tests, it missed measured formation enthalpies by 0.05 eV per atom and volumes by 1.5% on average. Its competing phases and elements may have used one too. Put on one zero, their energies agreed within 0.13 meV per atom in nine of ten, but about one magnetic run in fifty ended in another state."}, "notes": ["A learned potential took the relaxation's first steps, and DFT finished it. No distortion of lower symmetry was looked for, except any that an order of spins or orbitals brings, so the crystal may be unstable against one.", "The hull is built from a list of measured and predicted phases of these elements, in the same method. Most of those were relaxed by a learned potential and then loosely by DFT, which in a few left the potential's cell as it was.", "In our tests the cohesive energies of 22 transition metals missed by 0.4 eV per atom on average, and a compound carries its elements' errors in proportion.", "The states at the Fermi level are averaged over about 0.1 eV.", "The formation energy is relative to ω-Ti (lower in r²SCAN than its usual form) and tetragonal In.", "r²SCAN can give a metal moments that are too large, or that the real one lacks, and can choose the wrong order."], "caution": "Some of these results are doubtful; see the notes after them.", "values": {"formation_energy_eV_per_atom": -0.228, "energy_above_hull_meV_per_atom": 0, "cohesive_energy_eV_per_atom": 4.15, "band_gap_eV": 0.0, "states_at_fermi_level_per_eV_per_atom": 0.63, "unenhanced_sommerfeld_coefficient_mJ_per_K2_per_mol_of_atoms": 1.49, "density_g_per_cm3": 6.28, "volume_Å3_per_atom": 18.56, "magnetic_order": "antiferromagnetic", "kind_of_order_is_decided_in_this_method": true, "net_moment_μB_per_formula_unit": 0.0, "dimensions_of_bonding": 3, "is_polar": false, "nearest_neighbours_Å": {"Ti–Ti": 2.79, "Ti–In": 2.94}, "neighbours": {"Ti": "8 Ti (4 at 2.79 and 4 at 3.34 Å) and 5 In (4 at 2.94 and 1 at 3.25 Å)", "In": "10 Ti (8 at 2.94 and 2 at 3.25 Å) and 4 In at 3.34 Å"}, "lowest_mixture_of_other_formulas": [{"formula": "Ti3In", "space_group": "Pm-3m", "share_of_atoms": 0.667, "formation_energy_eV_per_atom": -0.194, "structure_is_from": "the Materials Project"}, {"formula": "TiIn", "space_group": "P4/mmm", "share_of_atoms": 0.333, "formation_energy_eV_per_atom": -0.263, "structure_is_from": "the Materials Project"}], "energy_above_that_mixture_meV_per_atom": -11}, "structure": {"cell": {"a": 3.335, "c": 10.011}, "sites": [["Ti", "4e", 0, 0, 0.3245], ["In", "2a", 0, 0, 0]], "relaxed_in": "r²SCAN", "before_relaxation": {"source": "a calculated one, made by putting other elements into a structure from the Materials Project or the Crystallography Open Database and relaxing it with the learned potential PET-OMat", "space_group": "I4/mmm", "cell": {"a": 3.315, "c": 10.238}, "sites": [["Ti", "4e", 0, 0, 0.3251], ["In", "2a", 0, 0, 0]]}}, "notes_on_the_results": {"notes": ["Another structure of this formula, one built by analogy with a form of Ti₂Ga, in space group P-3m1, lies 11 meV per atom above the crystal.", "The relaxed crystal is itself among the listed phases, one from OQMD.", "In its magnetic order, a distortion strains the crystal by up to 1.2%, which is averaged out in the structure that is given."]}, "run_times": {"relaxation_and_ground_state": ["The learned potential PET-MAD, first guess at the structure, which DFT may not use (3 atoms): 20 s on 4 vCPUs (AMD EPYC).", "r²SCAN single point, 13 runs: from 5 s (3 atoms, 576 k-points, light settings) to 15 s (6 atoms, 288 k-points, spin-polarised, light settings) on 4 vCPUs (AMD EPYC), summing to 1.9 min.", "r²SCAN single point, 2 runs (6 atoms, 2,000 k-points, spin-polarised): 19 s to 2.8 min each on 16 vCPUs.", "r²SCAN relaxation, 2 runs (3 atoms, 800 k-points): 8 s (5 steps) and 12 s (6 steps) on 4 vCPUs (AMD EPYC).", "r²SCAN relaxation, 3 runs: from 9 s (3 atoms, 4,000 k-points, 6 steps) to 13 s (6 atoms, 320 k-points, spin-polarised, 5 steps) on 16 vCPUs (AMD EPYC), summing to 32 s.", "r²SCAN single point with band energies (6 atoms, 2,000 k-points, bands at 324 k-points, spin-polarised): 20 s on 16 vCPUs (AMD EPYC).", "Together these used 74 vCPU-minutes."]}}